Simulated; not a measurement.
{"formula": "NbBi2", "space_group": "I4/mcm", "property": "electric field gradients and quadrupole couplings", "method": {"name": "r²SCAN+rVV10", "program": "dft", "known_error": "In our tests on 74 crystals, 83 quadrupole couplings of various elements lay typically 10% from the measured ones, and within 25% four times in five, though small ones can be far off."}, "notes": ["The gradients are for atoms at rest. Vzz is the tensor's principal value of largest size. A coupling is the size of eQVzz/h, for the isotope's tabulated quadrupole moment Q (Stone, IAEA, INDC(NDS)-0833, 2021, and for Bi arXiv:2503.19488). The gradients are calculated with harder PAW data than usual, which can change the gradients at elements other than Bi by about a tenth.", "Spin–orbit coupling is left out, which can move the gradients at and beside Bi. In our tests it moved some heavy elements' by next to nothing, and Bi's in Bi₂Se₃ by over half."], "caution": "Some of these results are doubtful; see the notes after them.", "values": {"sites": {"Nb": {"Vzz_1e21_V_per_m2": -5.69, "asymmetry": 0.0, "isotope": "93Nb", "quadrupole_coupling_size_MHz": 44.0, "highest_NQR_line_MHz": 7.33}, "Bi": {"Vzz_1e21_V_per_m2": -30.9, "asymmetry": 0.41, "Vzz_axis": "at right angles to c", "isotope": "209Bi", "quadrupole_coupling_size_MHz": 315, "highest_NQR_line_MHz": 51.8}}}, "structure": {"cell": {"a": 7.016, "c": 5.936}, "sites": [["Nb", "4a", 0, 0, 0.25], ["Bi", "8h", 0.1557, 0.6557, 0]], "relaxed_in": "r²SCAN+rVV10", "starting_structure": "a calculated one from the Alexandria database"}, "ground_state": {"method": "r²SCAN+rVV10", "program": "dft", "energy_above_hull_meV_per_atom": 88, "magnetic_order": "none"}, "notes_on_the_results": {"notes": ["By Löwdin's projections, Bi's p orbital along the axis of Vzz holds 1.16 electrons, and the two across it 1.04 each on average. These counts move charge from anions to cations, so they compare only between sites with like neighbours, and to about 0.03 electron. In our tests an imbalance of under 0.2 electron followed the gradient poorly.", "At Nb, a coarser mesh of k-points may change the gradient by up to a quarter, or by 0.04 × 10²¹ V/m² where it is small.", "The remaining notes are on the crystal's structure and ground state.", "Another structure of this formula, one built by analogy with a form of NbSb₂, in space group C2/m, lies 44 meV per atom below the crystal."]}, "run_times": {"this_property": ["r²SCAN+rVV10 single point with electric field gradients (6 atoms, 14×14×14 k-mesh, 800 eV cutoff): 25 s on 16 vCPUs (Intel Xeon).", "r²SCAN+rVV10 single point with electric field gradients (6 atoms, 11×11×11 k-mesh, 800 eV cutoff): 90 s on 4 vCPUs (Intel Xeon).", "r²SCAN+rVV10 single point (6 atoms, 9×9×9 k-mesh): 33 s on 4 vCPUs (Intel Xeon).", "Together these used 15 vCPU-minutes."]}}